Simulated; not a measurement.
{"formula": "Co3Ni", "space_group": "P6_3/mmc", "property": "Bader charges", "method": {"name": "r²SCAN, with Bader's analysis of the density", "program": "our DFT code", "known_error": "In our tests on over 100 crystals, our DFT code's and VASP's mean charges of an element differed by 0.01 e in the median, and by about 0.3 e at most, in perchlorates, where our DFT code's match a calculation with all the electrons."}, "notes": ["A Bader charge is not an oxidation state: in a salt it's usually smaller, and in an alloy it also counts how the atoms share the space.", "Our own script averages the atoms' charges, and gives any maximum of the density on a bond between two like atoms of a non-metal or metalloid to those atoms.", "Electrons between the atoms, as in an electride, count as an atom's unless the density has a maximum there.", "The remaining notes are on the crystal's structure and ground state.", "r²SCAN can give a metal moments that are too large, or that the real one lacks, and can choose the wrong order."], "values": {"mean_charges_e": {"Co": 0.07, "Ni": -0.22}, "mean_basin_volumes_Å3": {"Co": 10.5, "Ni": 10.9}}, "structure": {"cell": {"a": 4.948, "c": 3.999}, "sites": [["Co", "6h", 0.835, 0.67, 0.25], ["Ni", "2c", "1/3", "2/3", 0.25]], "relaxed_in": "r²SCAN", "starting_structure": "a calculated one from the Materials Project"}, "ground_state": {"method": "r²SCAN", "program": "our DFT code", "energy_above_hull_meV_per_atom": 0, "magnetic_order": "ferromagnetic"}, "run_times": {"this_property": ["Our DFT code, r²SCAN single point with Bader charges (8 atoms, 1,300 k-points, spin-polarised): 51 s on 4 vCPUs (AMD EPYC)."]}}